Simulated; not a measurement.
{"formula": "Cu6Zn3Si", "space_group": "P2_1/m", "property": "orbital make-up of the electronic states", "method": {"name": "r²SCAN, with Löwdin's projections of the states", "program": "our DFT code", "known_error": "In our tests on 61 crystals, our DFT code and VASP agreed within 0.05 eV on a centre and 1 point on a share nine times in ten, but another choice of orbitals often changes a share by 10 to 60% of itself, and typically moves a centre by 0.1 eV, or by 0.3 for an early metal's d and 0.7 for a metal's p."}, "notes": ["Our DFT code projects the states on free atoms' orbitals, made orthogonal by Löwdin's method, and our own script averages over energy, so counts and shares are approximate.", "A shell's centre is the mean energy of the middle 80% of its filled states, over all its element's atoms, and its marks are the means around their 10% and 90% points. Its count includes its share of the bonds, so a formally empty shell has one too.", "In our tests against measurement (in arXiv:1505.05245 and arXiv:2007.11150), r²SCAN put the d states of Zn and Cd 1.6 to 3.2 eV too high.", "Energies are from the Fermi level, and states are counted down to −12 eV, or −17 for Zn 3d and Si 3p. A shell may have gaps between its marks, so its centre is a mean and needn't be a level. Weight in a distant band can pull a mark far out, and the centre too.", "Densities of states are of both spins, and are converged to about 5%, except beside narrow peaks and in dips. Those at the Fermi level are averaged over about 0.1 eV, so beside a steep edge they take in its tail."], "caution": "Some of these results are doubtful; see the notes after them.", "structure": {"cell": {"a": 6.828, "b": 4.242, "c": 9.034, "beta": 111.36}, "sites": [["Cu", "2e", 0.0044, 0.25, 0.1659], ["Cu", "2e", 0.22, 0.25, 0.4695], ["Cu", "2e", 0.4129, 0.25, 0.28], ["Cu", "2e", 0.6038, 0.25, 0.0731], ["Cu", "2e", 0.7967, 0.25, 0.865], ["Cu", "2e", 0.9987, 0.25, 0.6689], ["Zn", "2e", 0.2007, 0.25, 0.9747], ["Zn", "2e", 0.4029, 0.25, 0.776], ["Zn", "2e", 0.8215, 0.25, 0.3706], ["Si", "2e", 0.6177, 0.25, 0.579]], "relaxed_in": "r²SCAN", "starting_structure": "a calculated one from the Alexandria database"}, "values": {"filled_shells": {"Cu 3d": {"electrons_per_atom": 9.8, "centre_eV": -3.49, "lower_mark_eV": -4.9, "upper_mark_eV": -2.4}, "Zn 3d": {"electrons_per_atom": 10.0, "centre_eV": -7.81, "lower_mark_eV": -8.2, "upper_mark_eV": -7.1}, "Si 3p": {"electrons_per_atom": 3.4, "centre_eV": -4.86, "lower_mark_eV": -8.9, "upper_mark_eV": -1.0}}, "states_at_the_fermi_level_per_eV_per_atom": 0.26, "mean_states_per_eV_per_atom_in_ranges_from_the_fermi_level": {"−1.5 to 0 eV": 0.31, "−0.3 to 0 eV": 0.27, "0 to 0.3 eV": 0.25, "0 to 1.5 eV": 0.22}, "shares_at_the_fermi_level_percent": {"Cu 3d": 19, "Si 3p": 13, "Zn 3d": 1, "the rest": 68}, "states_at_the_fermi_level_per_eV_per_atom_of_its_element": {"Cu 3d": 0.081, "Zn 3d": 0.008, "Si 3p": 0.32}}, "ground_state": {"method": "r²SCAN", "program": "our DFT code", "energy_above_hull_meV_per_atom": 49, "magnetic_order": "none"}, "notes_on_the_results": {"notes": ["Within 1.5 eV of the Fermi level the density of states, per eV and atom and averaged over about 0.1 eV, is highest (0.38) at −1.40 eV. Within 1.5 eV of the Fermi level it is lowest (0.18) at the upper end of that range.", "The rest of the states lies in shells that aren't named, such as most elements' outer s, or in no orbital, as between the atoms. At the Fermi level it is so large that the named shells are a poor description. Most metals' empty p shells aren't projected on, so their neighbours' counts and shares take in part of that weight."]}, "run_times": {"this_property": ["Our DFT code, r²SCAN single point with density of states (20 atoms, 270 k-points, 1,408-point k-mesh for the density of states): 66 s on 16 vCPUs (AMD EPYC)."]}}